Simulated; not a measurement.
{"formula": "CeYBiO2", "space_group": "I4mm", "property": "optical response and colour of a metal", "method": {"name": "r²SCAN", "program": "dft", "known_error": "In our tests on 21 metals, its reflectance near 633 nm missed the measured one by 4 percentage points in the median, but by 19 to 28 in copper, TiN and AuAl₂, and in an earlier test by 38 in VN."}, "notes": ["The spectrum is that of independent particles, without local fields or spin–orbit coupling. The free electrons' damping isn't calculated, but taken as 0.1 eV. The transitions between bands are smeared by 0.1 eV, and their lifetimes, which would smooth peaks and dips, are left out.", "A reflectance is a flat surface's at normal incidence, and the colour is that of its mirror reflection in daylight. They and ε are means over polarisations. The film is free-standing and has that mean ε, and the sunlight is AM1.5G. The sphere is far smaller than the wavelength, and a value for a range is a mean over photon energy. The dip is the lowest clear local minimum from 390 to 750 nm, and its place is only rough.", "These are the figures of the magnetic order that is given, and can change much with that order. The plasma energy and colour can be far off if the moments are false. Correlation, which makes the electrons of a narrow f band heavier, is left out, so the real plasma energies are probably lower. r²SCAN misplaces the f levels of Ce, so the transitions from or to them are unreliable.", "The lowest plasmon is taken as the first energy at which ε₁ rises through zero with an ε₂ under 2, or under 5 if that zero is sharp. The strongest peak of energy loss can lie far higher.", "The remaining notes are on the crystal's structure and ground state.", "r²SCAN leaves the 4f electron of trivalent Ce at the Fermi level, which can make an insulator a metal. A partly filled 4f shell has several states in r²SCAN, and a calculation can end in one that is up to 0.1 eV per atom above the lowest.", "Without a U, r²SCAN can turn an insulating oxide or halide with moments into a metal.", "r²SCAN can give a metal moments that are too large, or that the real one lacks, and can choose the wrong order."], "caution": "The crystal's structure or ground state is in some doubt; see the notes after the results.", "structure": {"cell": {"a": 3.956, "c": 13.376}, "sites": [["Ce", "2a", 0, 0, 0], ["Y", "2a", 0, 0, 0.3289], ["Bi", "2a", 0, 0, 0.6666], ["O", "4b", 0, 0.5, 0.4105]], "relaxed_in": "r²SCAN", "starting_structure": "a calculated one from the Alexandria database"}, "values": {"unscreened_plasma_energy_of_free_electrons_eV": 3.82, "least_unscreened_plasma_energy_over_polarisations_eV": 0.35, "polarisation_of_plasmon_and_onset": "across c", "lowest_plasmon_eV": 5.61, "interband_onset_eV": null, "reflectance_percent": {"450 nm": 25, "550 nm": 24, "633 nm": 28, "650 nm": 32}, "permittivity_at_633_nm": {"ε1": 3.2, "ε2": 2.8}, "dip_in_reflectance": {"wavelength_nm": 490, "reflectance_percent": 19}, "interband_ε2": {"0.5 eV": 15, "0.75 eV": 22, "1 eV": 4.7, "1.25 eV": 4.0, "1.5 eV": 3.2, "2 eV": 3.0, "3 eV": 4.5, "5 eV": 7.7}, "colour_CIELAB": {"L*": 55, "a*": 7, "b*": -1, "C*": 7}, "sunlight_absorbed_by_an_opaque_piece_percent": 56, "daylight_through_a_10_nm_film_percent": 68, "width_of_hyperbolic_range_eV": 1.0, "absorption_of_a_small_sphere_in_water_um2_per_um3": {"400 to 700 nm": 20, "700 to 1350 nm": 14}, "mean_interband_ε2_from_800_to_2500_nm": 9.5}, "ground_state": {"method": "r²SCAN", "program": "dft", "energy_above_hull_meV_per_atom": 9, "magnetic_order": "ferromagnetic", "kind_of_order_is_decided_in_this_method": false}, "notes_on_the_results": {"notes": ["The free electrons' plasma energy is 3.82 eV (4.7 across c and 0.4 along c). The plasmon is given for light polarised across c, where the crystal conducts best. That polarisation's ε₁ first rises through zero at 2.00 eV, but with an ε₂ of 2.7 that is too damped to count as a plasmon. With such a loss a zero counts only if its width is under a fifth of its energy, and this one's width is 0.47 eV. The lowest zero that is sharp, or has little loss, is the plasmon at 5.61 eV. By axis, the lowest plasmons are: 5.61 eV (a zero at 2.00 eV is too damped) across c and 7.81 eV (a zero at 6.29 eV is too damped) along c.", "Up to 8 eV, the mean ε₂ of the transitions between bands has local peaks of 21 at 0.7 eV, 5.6 at 2.8 eV and 9.3 at 5.2 eV. For light polarised across c, the ε₂ of the transitions between bands is already over 1 at 0.3 eV, the lowest energy that is looked at, so no onset is given. A clear window, in which it stays under 1 just above the plasmon, is looked for only where the plasmon lies under 5 eV.", "At 633 nm, by axis, ε is −0.44 + 2.6i across c and 11 + 3.3i along c. Depending on the polarisation, it reflects 27% across c and 29% along c, a contrast of 3 points by the unrounded values.", "Between 0.5 and 5 eV, a small sphere of it in water absorbs with its most prominent peak at 1.76 eV, where its cross-section for each volume is 43 μm² per μm³ and ε is −3.1 + 2.9i for the polarisation that absorbs most. The sphere's plasmon needs ε₁ near −3.5 and a small ε₂.", "From 0.77 eV to 1.77 eV the crystal is hyperbolic: ε₁ is negative for one polarisation and positive for another, and in both larger in size than ε₂. The loss matters least at 1.04 eV, where ε is −22 + 7.3i across c and 8.5 + 1.2i along c. Its lower end is set by the negative ε₁, and just beyond it ε is −36 + 36i across c. Its upper end is set by the negative ε₁, and just beyond it ε is −2.8 + 2.8i across c. The next widest such range is from 0.30 to 0.64 eV.", "The remaining notes are on the crystal's structure and ground state.", "The magnetic order is undecided, since the lowest states are too close to rank with confidence."]}, "run_times": {"this_property": ["r²SCAN single point with independent-particle optics (5 atoms, 1,024 k-points, 48 empty bands, k·p interpolation between the k-points, spin-polarised): 27 min on 4 vCPUs (Intel Xeon)."]}}